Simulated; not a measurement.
{"formula": "Ti6FeSi2", "space_group": "P-62m", "property": "relaxed structure and formation energy", "method": {"name": "r²SCAN", "program": "dft", "known_error": "On alloys and other crystals with few anions or none in our tests, it missed measured formation enthalpies by 0.05 eV per atom and volumes by 1.5% on average. Its competing phases and elements may have used any of our builds. Put on one zero, their energies agreed within 0.13 meV per atom in nine of ten, but about one magnetic run in fifty ended in another state."}, "notes": ["The hull is built from a list of measured and predicted phases of these elements, in the same method. Most of those were relaxed by a learned potential and then loosely by DFT, which in a few left the potential's cell as it was.", "In our tests the cohesive energies of 22 transition metals missed by 0.4 eV per atom on average, and a compound carries its elements' errors in proportion.", "The states at the Fermi level are averaged over about 0.1 eV.", "A label such as Ti1 counts that element's sites, in the structure's order.", "The formation energy is relative to ω-Ti (lower in r²SCAN than its usual form), ferromagnetic bcc Fe and diamond Si.", "Our list of phases has no other structure of this formula, so none was compared.", "r²SCAN puts the magnetic metals Cr, Fe and Co too low in energy beside many of their compounds, so one that has been made can seem unstable, most of all where that element is among its competing phases. In our tests, the formation energies of CoSb, Co₂P, Zr₂Co, HfCo₂, FeGe, FeSi and Cr₃Si lay about 0.1 to 0.2 eV per atom above measured ones, but those of Pt's alloys with Cr or Fe (CrPt₃, FePt, FePt₃ and Fe₃Pt) lay about as far below."], "caution": "Some of these results are doubtful; see the notes after them.", "values": {"formation_energy_eV_per_atom": -0.476, "energy_above_hull_meV_per_atom": 51, "cohesive_energy_eV_per_atom": 5.15, "band_gap_eV": 0.0, "states_at_fermi_level_per_eV_per_atom": 0.79, "unenhanced_sommerfeld_coefficient_mJ_per_K2_per_mol_of_atoms": 1.87, "density_g_per_cm3": 4.86, "volume_Å3_per_atom": 15.16, "magnetic_order": "antiferromagnetic", "kind_of_order_is_decided_in_this_method": true, "net_moment_μB_per_formula_unit": 0.0, "dimensions_of_bonding": 3, "is_polar": false, "nearest_neighbours_Å": {"Ti–Fe": 2.38, "Ti–Si": 2.67}, "neighbours": {"Ti1": "4 Si at 2.67 Å, 1 Fe at 2.89 Å and 8 Ti (2 at 2.89, 4 at 2.96 and 2 at 3.07 Å)", "Ti2": "2 Fe at 2.38 Å (80° apart), 2 Si at 2.71 Å and 10 Ti at 2.89 to 3.15 Å", "Fe": "9 Ti (6 at 2.38 and 3 at 2.89 Å)", "Si": "9 Ti (6 at 2.67 and 3 at 2.71 Å)"}, "shortest_distances_of_other_pairs_Å": {"Fe–Fe": 3.07, "Si–Si": 3.07}, "lowest_mixture_of_other_formulas": [{"formula": "Ti2Si", "space_group": "I4/mcm", "share_of_atoms": 0.667, "formation_energy_eV_per_atom": -0.714, "structure_is_by_analogy": true}, {"formula": "TiFe", "space_group": "Pm-3m", "share_of_atoms": 0.222, "formation_energy_eV_per_atom": -0.228, "structure_is_from": "the Materials Project"}, {"formula": "Ti", "share_of_atoms": 0.111}], "energy_above_that_mixture_meV_per_atom": 51}, "structure": {"cell": {"a": 7.161, "c": 3.072}, "sites": [["Ti", "3f", 0.4031, 0, 0], ["Ti", "3g", 0.7457, 0, 0.5], ["Fe", "1a", 0, 0, 0], ["Si", "2d", "1/3", "2/3", 0.5]], "relaxed_in": "r²SCAN", "before_relaxation": {"source": "a guess, made by putting other elements into a known structure and scaling its cell", "space_group": "P-62m", "cell": {"a": 7.272, "c": 3.117}, "sites": [["Ti", "3f", 0.3785, 0, 0], ["Ti", "3g", 0.763, 0, 0.5], ["Fe", "1a", 0, 0, 0], ["Si", "2d", "1/3", "2/3", 0.5]]}}, "notes_on_the_results": {"notes": ["DFT reaches this structure both by itself and after a learned potential has taken the relaxation's first steps. No distortion of lower symmetry was looked for, except any that an order of spins or orbitals brings, so the crystal may be unstable against one.", "DFT often gives a metal weak moments that the real one lacks, so this one's may not be real."]}, "run_times": {"relaxation_and_ground_state": ["The learned potential PET-OMat, first guess at the structure, which DFT may not use (9 atoms): 9 s on 4 vCPUs (AMD EPYC).", "r²SCAN single point, 12 runs: from 12 s (9 atoms, 468 k-points, light settings) to 71 s (18 atoms, 162 k-points, spin-polarised, light settings) on 4 vCPUs (AMD EPYC), summing to 7.9 min.", "r²SCAN single point, 11 runs (spin-polarised): from 20 s (18 atoms, 252 k-points, light settings) to 4.7 min (36 atoms, 192 k-points, light settings) on 16 vCPUs (AMD EPYC), summing to 11 min.", "r²SCAN relaxation, 7 runs: from 12 s (9 atoms, 784 k-points, 4 steps) to 2.0 min (18 atoms, 512 k-points, spin-polarised, 4 steps) on 16 vCPUs (AMD EPYC), summing to 6.4 min.", "r²SCAN relaxation, 2 runs (9 atoms): 19 s (324 k-points, 5 steps) and 50 s (144 k-points, spin-polarised, 6 steps) on 4 vCPUs (AMD EPYC).", "r²SCAN single point, 2 runs (9 atoms, spin-polarised, light settings): 59 s (324 k-points) and 66 s (432 k-points) on 4 vCPUs (AMD EPYC).", "r²SCAN single point with band energies (18 atoms, 512 k-points, bands at 153 k-points, spin-polarised): 97 s on 16 vCPUs (AMD EPYC).", "Together these used 5.9 vCPU-hours."]}}